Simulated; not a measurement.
{"formula": "Na2SrMnV2O8", "space_group": "P2_1/c", "property": "a calculation that gave no result", "of": {"calculation": "magnetocrystalline anisotropy", "settings": {"functional": "r2SCAN", "self-consistent": false}}, "method": {"name": "magnetocrystalline anisotropy, for the crystal as relaxed in r²SCAN+U (U = 1.7 eV on Mn and 1 eV on V)", "program": "dft"}, "notes": ["The remaining notes are on the crystal's structure and ground state.", "In our tests on oxides of divalent Mn or Ni, the gap in r²SCAN with a U was mostly too narrow, by up to 1.8 eV.", "r²SCAN+U can choose the wrong magnetic order, or give one to a crystal that really has none."], "caution": "The crystal's structure or ground state is in some doubt; see the notes after the results.", "structure": {"cell": {"a": 13.763, "b": 5.542, "c": 9.631, "beta": 90.06}, "sites": [["Na", "4e", 0.084, 0.0308, 0.3182], ["Na", "4e", 0.415, 0.5282, 0.1489], ["Sr", "4e", 0.2493, 0.567, 0.4582], ["Mn", "2a", 0, 0, 0], ["Mn", "2b", 0.5, 0, 0], ["V", "4e", 0.1363, 0.0215, 0.6467], ["V", "4e", 0.3632, 0.0387, 0.3159], ["O", "4e", 0.0733, 0.0155, 0.8011], ["O", "4e", 0.0852, 0.6853, 0.0352], ["O", "4e", 0.1244, 0.1888, 0.0823], ["O", "4e", 0.246, 0.0223, 0.3639], ["O", "4e", 0.2515, 0.5604, 0.1831], ["O", "4e", 0.3801, 0.0009, 0.1395], ["O", "4e", 0.4091, 0.1849, 0.8626], ["O", "4e", 0.4263, 0.6784, 0.9074]], "relaxed_in": "r²SCAN+U (U = 1.7 eV on Mn and 1 eV on V)", "starting_structure": "a measured one from the Crystallography Open Database"}, "ground_state": {"method": "r²SCAN+U", "program": "dft", "energy_above_hull_meV_per_atom": 0, "magnetic_order": "ferromagnetic", "kind_of_order_is_decided_in_this_method": false}, "notes_on_the_results": {"notes": ["The anisotropy is not settled, since the spins' response to spin–orbit coupling comes out unstable. An unstable response may be the method's fault, or the calculated collinear order may be no minimum.", "The remaining notes are on the crystal's structure and ground state.", "The magnetic order is undecided, since the lowest states are too close to rank with confidence."]}, "run_times": {"this_calculation": ["r²SCAN single point with force-theorem magnetic anisotropy, stopped by an error, 3 runs (56 atoms, 18 k-points, spin-polarised): 2.5 to 5.2 min each on 16 vCPUs (AMD EPYC), summing to 12 min."]}}